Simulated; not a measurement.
{"formula": "CSO3ClF3", "space_group": "P2_1/c", "property": "band gap", "method": {"name": "HSE06, without phonons or spin–orbit coupling, but for the values that name the coupling", "program": "dft", "known_error": "In our tests on crystals of molecules or rare-gas atoms, HSE06's gap was 2 to 4.6 eV narrower than our G₀W₀'s and 3.8 narrower than one measured band gap, though 0.3 above one edge of absorption."}, "notes": ["HSE06's band edges were sought on its k-mesh, at points where the ground state's bands lie at or near their edges, and where its own levels pointed to a narrower gap. So a place that symmetry doesn't fix is usually taken from those bands, and is only rough.", "Coordinates of k are in the reciprocal axes of the conventional cell."], "structure": {"cell": {"a": 4.982, "b": 22.094, "c": 5.096, "beta": 111.99}, "sites": [["C", "4e", 0.2125, 0.068, 0.3238], ["S", "4e", 0.0204, 0.1613, 0.5206], ["Cl", "4e", 0.387, 0.1889, 0.8249], ["O", "4e", 0.1125, 0.6169, 0.8667], ["O", "4e", 0.1284, 0.713, 0.1285], ["O", "4e", 0.1457, 0.1298, 0.3035], ["F", "4e", 0.0269, 0.5351, 0.269], ["F", "4e", 0.3611, 0.0591, 0.1607], ["F", "4e", 0.3697, 0.052, 0.5875]], "relaxed_in": "r²SCAN+rVV10", "starting_structure": "a calculated one from the Materials Project"}, "values": {"band_gap_eV": 6.61, "gap_type": "indirect, but nearly direct", "valence_top_at": "Γ", "conduction_bottom_at": "near k = (0.42, 0, −0.43)", "least_direct_gap_eV": 6.62, "least_direct_gap_at": "Γ", "band_gap_with_spin_orbit_eV": 6.61}, "ground_state": {"method": "r²SCAN+rVV10", "program": "dft", "energy_above_hull_meV_per_atom": 69, "band_gap_eV": 5.36, "magnetic_order": "none"}, "notes_on_the_results": {"notes": ["Spin–orbit coupling doesn't change the gap in r²SCAN on this structure, and so is taken not to change HSE06's."]}, "run_times": {"this_property": ["HSE06 single point with band energies (36 atoms, 15 k-points, bands at 8 k-points): 70 s on 16 vCPUs (Intel Xeon).", "r²SCAN single point (36 atoms, 20 k-points): 26 s on 4 vCPUs (Intel Xeon).", "r²SCAN single point (36 atoms, 80 k-points): 19 s on 16 vCPUs (Intel Xeon).", "r²SCAN single point with band energies, 3 runs (36 atoms, 20 k-points): from 14 s (bands at 19 k-points) to 36 s (bands at 74 k-points) on 16 vCPUs (Intel Xeon), summing to 66 s.", "r²SCAN+SOC single point with band energies (36 atoms, 20 k-points, with a search for the band edges over many further k-points): 80 s on 16 vCPUs (Intel Xeon).", "Together these used 64 vCPU-minutes.", "Of these, the runs added for a study of the band edges with spin–orbit coupling (methods run: r²SCAN, r²SCAN+SOC) used 46 vCPU-minutes.", "A calculation may also rest on runs that weren't added for it."]}}